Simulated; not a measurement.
{"material": "amorphous Y₀.₈Si₀.₂O₁.₆ on InGaSb₂", "family": "amorphous insulators on silicon, germanium and other cubic channels", "design": {"channel": "InGaSb2", "host": "Y", "guest": "Si", "share": 0.2, "nitrogen": 0}, "what": "one cell of amorphous Y₀.₈Si₀.₂O₁.₆", "formula": "Y32O64Si8", "method": "Quenched from the melt with the learned potential PET-MAD, which also gave the vibrations, and relaxed with its cell in r²SCAN (our DFT code). The gap with vibrations is from one snapshot, so its difference from the gap at rest is noisy. A gap is at Γ. It passes over one filled level for every 20 anions, and up to as many empty ones that are spread over fewer than ten atoms. The optical permittivity is from r²SCAN in VASP.", "check_against_measurements": {"summary": "This method failed its check, against internal photoemission from one group on 12 channels and photoemission from seven groups on silicon. Between channels, a change in the insulator's conduction edge over the channel's valence edge was 0.68 eV off (root mean square), where 0.5 was allowed and predicting no change gives 0.70. A change of insulator was 0.69 eV off for electrons, against 0.64, and 0.87 for holes, against 0.92. Without silica, both were about twice as far off as predicting no change. Against internal photoemission, the conduction edges of insulators other than silica lay 0.5 eV too low on silicon, on average, and 0.5 eV too high on germanium. Barriers for holes were 0.7 eV too high on average, and Al₂O₃'s and HfO₂'s on silicon 0.9 to 2.3 eV too high. Nine of the alloy channels weren't compared, SiGe among them. The channel's gap, which the barrier for electrons subtracts, is unchecked, as are the density, the permittivity and the bonds.", "properties": {}}, "caveats": ["By our own rule, a cell is partly crystallised if its cations' strongest Bragg peak is over half a perfect crystal's. Glassy ones have 0.15 to 0.4 of it, and some lie between.", "The hybrid's gaps of these glasses can miss those of real films by about 2 eV either way. Silica's is 9.9 eV against a measured 8.9 (Afanas'ev and Stesmans, 2000)."], "quench_ps": 13.8, "partly_crystallised": false, "density_g_cm3": 4.431, "optical_permittivity_zz": 3.385, "gap_ev": {"r2scan": 4.294, "hse06": 5.314, "dielectric_dependent_pbe0": 6.459, "dielectric_dependent_pbe0_with_vibrations": 6.238}, "cations": {"Si": {"anions_around": 4.0, "median_bond_angstrom": 1.635}, "Y": {"anions_around": 6.438, "median_bond_angstrom": 2.307}}, "largest_force_left_ev_angstrom": 0.044, "structure_from_learned_potential": {"lattice_angstrom": [[11.552, 0.0, 0.0], [0.0, 11.552, 0.0], [0.0, 0.0, 11.552]], "sites_fractional": [["Si", 0.5126, 0.8228, 0.3999], ["O", 0.948, 0.0964, 0.213], ["O", 0.7144, 0.3835, 0.8608], ["Y", 0.5495, 0.6905, 0.6678], ["Y", 0.7073, 0.9326, 0.5326], ["O", 0.0777, 0.3524, 0.1141], ["O", 0.5759, 0.1015, 0.5739], ["Y", 0.8918, 0.3713, 0.7826], ["O", 0.4192, 0.91, 0.3435], ["O", 0.2357, 0.9116, 0.1627], ["O", 0.9396, 0.6589, 0.4613], ["Y", 0.8258, 0.1935, 0.3343], ["O", 0.27, 0.8192, 0.5733], ["O", 0.0803, 0.5515, 0.2355], ["Y", 0.7229, 0.2394, 0.0008], ["Si", 0.2915, 0.2141, 0.1187], ["Y", 0.0401, 0.181, 0.063], ["O", 0.6471, 0.8491, 0.361], ["Si", 0.288, 0.691, 0.6245], ["Y", 0.8558, 0.7794, 0.7246], ["O", 0.9689, 0.894, 0.5978], ["Si", 0.7921, 0.4508, 0.1917], ["Y", 0.5591, 0.0557, 0.7719], ["O", 0.3742, 0.0154, 0.7195], ["O", 0.7008, 0.1511, 0.8414], ["O", 0.5398, 0.551, 0.8267], ["O", 0.7843, 0.7476, 0.9033], ["Y", 0.7257, 0.5667, 0.9186], ["O", 0.9744, 0.876, 0.8368], ["O", 0.0304, 0.7051, 0.0731], ["O", 0.0293, 0.9996, 0.9963], ["O", 0.2387, 0.1557, 0.5972], ["Y", 0.0633, 0.0623, 0.5964], ["Y", 0.2133, 0.7396, 0.0977], ["O", 0.7873, 0.0247, 0.3949], ["Y", 0.74, 0.9647, 0.2183], ["O", 0.619, 0.5198, 0.5848], ["O", 0.9692, 0.1941, 0.4633], ["Y", 0.8547, 0.0516, 0.8481], ["Si", 0.9845, 0.3009, 0.5541], ["O", 0.7534, 0.9539, 0.7204], ["Si", 0.0911, 0.9437, 0.8815], ["Y", 0.5409, 0.2551, 0.2388], ["Y", 0.9087, 0.8316, 0.0208], ["Y", 0.6395, 0.697, 0.2184], ["O", 0.546, 0.8254, 0.7927], ["Y", 0.5552, 0.3826, 0.7415], ["O", 0.6829, 0.3759, 0.1423], ["O", 0.386, 0.6108, 0.5619], ["Y", 0.0509, 0.5145, 0.0369], ["Y", 0.1102, 0.9955, 0.2743], ["Y", 0.8045, 0.5635, 0.5501], ["Y", 0.3475, 0.996, 0.522], ["O", 0.4922, 0.4417, 0.2724], ["O", 0.0346, 0.458, 0.8536], ["O", 0.3374, 0.6883, 0.7582], ["O", 0.8109, 0.7875, 0.1806], ["O", 0.1919, 0.1758, 0.2123], ["O", 0.2843, 0.3701, 0.7167], ["O", 0.4122, 0.1444, 0.1441], ["O", 0.1616, 0.9842, 0.4549], ["O", 0.6857, 0.1482, 0.1802], ["O", 0.2851, 0.4283, 0.3504], ["O", 0.1597, 0.6335, 0.6239], ["O", 0.3434, 0.5793, 0.1647], ["O", 0.8351, 0.5721, 0.7405], ["O", 0.7746, 0.9739, 0.0048], ["Y", 0.9433, 0.6741, 0.2707], ["O", 0.2273, 0.5752, 0.9583], ["O", 0.7242, 0.7419, 0.5941], ["Y", 0.4224, 0.6002, 0.9784], ["Y", 0.4948, 0.5112, 0.4492], ["O", 0.3901, 0.7765, 0.0146], ["O", 0.1885, 0.8533, 0.9175], ["O", 0.5061, 0.6848, 0.3648], ["O", 0.8502, 0.5107, 0.0746], ["O", 0.4723, 0.2287, 0.8048], ["O", 0.5857, 0.8739, 0.1478], ["O", 0.3396, 0.3491, 0.139], ["O", 0.641, 0.254, 0.4053], ["O", 0.0533, 0.8188, 0.31], ["O", 0.7586, 0.5571, 0.2815], ["Y", 0.1914, 0.5207, 0.7805], ["Y", 0.3625, 0.8677, 0.8397], ["O", 0.8742, 0.3845, 0.5766], ["O", 0.5118, 0.8509, 0.5394], ["O", 0.4262, 0.1757, 0.4125], ["O", 0.1236, 0.0431, 0.7884], ["Y", 0.6235, 0.8465, 0.9643], ["O", 0.8998, 0.2275, 0.9393], ["Y", 0.0871, 0.3843, 0.2957], ["Y", 0.4159, 0.9523, 0.1335], ["Y", 0.2901, 0.182, 0.7914], ["Si", 0.3569, 0.4578, 0.2308], ["O", 0.6024, 0.6486, 0.0405], ["O", 0.4829, 0.9853, 0.9455], ["O", 0.0971, 0.3696, 0.5047], ["O", 0.9957, 0.2347, 0.6803], ["Si", 0.538, 0.2101, 0.4923], ["O", 0.8828, 0.37, 0.2661], ["O", 0.2385, 0.1928, 0.9895], ["Y", 0.0804, 0.7875, 0.4956], ["Y", 0.2825, 0.3188, 0.5319], ["O", 0.4867, 0.3277, 0.559]]}, "structure_after_r2scan": {"lattice_angstrom": [[11.97, -0.212, 0.316], [-0.212, 11.384, 0.351], [0.316, 0.351, 11.282]], "sites_fractional": [["Si", 0.517, 0.814, 0.3999], ["O", 0.8676, 0.1446, 0.1627], ["O", 0.7412, 0.3864, 0.904], ["Y", 0.5504, 0.6627, 0.6742], ["Y", 0.6904, 0.9327, 0.5326], ["O", 0.0305, 0.3573, 0.1221], ["O", 0.5777, 0.1021, 0.5679], ["Y", 0.8959, 0.3822, 0.7894], ["O", 0.4343, 0.9057, 0.3395], ["O", 0.2595, 0.9045, 0.1665], ["O", 0.948, 0.6595, 0.4664], ["Y", 0.805, 0.2237, 0.3271], ["O", 0.2898, 0.7923, 0.5346], ["O", 0.0919, 0.5616, 0.2285], ["Y", 0.7491, 0.2146, 0.0206], ["Si", 0.2757, 0.2191, 0.1112], ["Y", 0.0314, 0.1917, 0.0479], ["O", 0.6482, 0.8525, 0.3603], ["Si", 0.3076, 0.6644, 0.5985], ["Y", 0.8601, 0.7835, 0.7235], ["O", 0.9984, 0.8793, 0.6084], ["Si", 0.7819, 0.4645, 0.2265], ["Y", 0.5556, 0.0784, 0.7678], ["O", 0.3821, 0.0086, 0.7106], ["O", 0.7048, 0.1906, 0.8039], ["O", 0.5548, 0.525, 0.8429], ["O", 0.7953, 0.7534, 0.9114], ["Y", 0.7241, 0.5701, 0.9334], ["O", 0.9739, 0.9149, 0.8413], ["O", 0.0264, 0.7217, 0.0731], ["O", 0.0546, 0.9934, 0.0277], ["O", 0.2491, 0.1659, 0.5902], ["Y", 0.0923, 0.0564, 0.6057], ["Y", 0.2126, 0.7256, 0.1156], ["O", 0.7698, 0.046, 0.392], ["Y", 0.7334, 0.9807, 0.2144], ["O", 0.6311, 0.4994, 0.6002], ["O", 0.9597, 0.2257, 0.4228], ["Y", 0.8487, 0.0743, 0.8046], ["Si", 0.968, 0.2897, 0.5469], ["O", 0.7337, 0.9466, 0.7283], ["Si", 0.0968, 0.9574, 0.892], ["Y", 0.5146, 0.2422, 0.2302], ["Y", 0.9073, 0.8493, 0.0258], ["Y", 0.6548, 0.7038, 0.2175], ["O", 0.5332, 0.7626, 0.8262], ["Y", 0.6012, 0.365, 0.7618], ["O", 0.7187, 0.3497, 0.1767], ["O", 0.3994, 0.5715, 0.5518], ["Y", 0.0382, 0.5313, 0.0407], ["Y", 0.1429, 0.9863, 0.2642], ["Y", 0.8076, 0.5625, 0.5532], ["Y", 0.3579, 0.9894, 0.5112], ["O", 0.4709, 0.4254, 0.2727], ["O", 0.0295, 0.4752, 0.859], ["O", 0.3445, 0.6769, 0.7374], ["O", 0.8225, 0.805, 0.2002], ["O", 0.1674, 0.1837, 0.205], ["O", 0.2612, 0.3667, 0.7331], ["O", 0.3813, 0.1383, 0.1396], ["O", 0.1796, 0.9793, 0.452], ["O", 0.6252, 0.1242, 0.154], ["O", 0.2584, 0.4132, 0.3441], ["O", 0.1809, 0.6045, 0.6077], ["O", 0.3437, 0.5805, 0.1686], ["O", 0.8344, 0.5758, 0.7449], ["O", 0.7782, 0.9997, 0.9865], ["Y", 0.9538, 0.6777, 0.2719], ["O", 0.2184, 0.5835, 0.9707], ["O", 0.7276, 0.7407, 0.6001], ["Y", 0.4355, 0.6091, 0.9827], ["Y", 0.5387, 0.4881, 0.4368], ["O", 0.3808, 0.7788, 0.0212], ["O", 0.189, 0.8597, 0.8983], ["O", 0.5152, 0.6783, 0.3624], ["O", 0.8284, 0.5571, 0.1165], ["O", 0.472, 0.2348, 0.8071], ["O", 0.6, 0.8693, 0.1323], ["O", 0.3286, 0.3528, 0.1301], ["O", 0.6272, 0.2775, 0.3968], ["O", 0.0763, 0.8103, 0.306], ["O", 0.7042, 0.5384, 0.3215], ["Y", 0.1967, 0.5241, 0.7946], ["Y", 0.3663, 0.853, 0.8356], ["O", 0.8707, 0.3779, 0.5896], ["O", 0.5137, 0.8349, 0.5441], ["O", 0.4417, 0.1521, 0.3994], ["O", 0.1349, 0.0679, 0.7995], ["Y", 0.6383, 0.8562, 0.9438], ["O", 0.9139, 0.2217, 0.9109], ["Y", 0.0751, 0.381, 0.3023], ["Y", 0.4337, 0.948, 0.1259], ["Y", 0.2948, 0.1854, 0.7874], ["Si", 0.3448, 0.4516, 0.232], ["O", 0.5995, 0.645, 0.0502], ["O", 0.4952, 0.9774, 0.9283], ["O", 0.087, 0.3612, 0.5242], ["O", 0.9617, 0.186, 0.6559], ["Si", 0.5305, 0.2104, 0.4867], ["O", 0.882, 0.4241, 0.31], ["O", 0.2275, 0.2108, 0.9809], ["Y", 0.0994, 0.7732, 0.4965], ["Y", 0.2709, 0.3541, 0.5429], ["O", 0.4687, 0.3179, 0.5508]]}, "run_times": ["r²SCAN and HSE06 on the channel's crystal in our DFT code (8 atoms): 296 s on 16 vCPUs (Intel Xeon).", "melt, quench and vibrations of the glass with PET-MAD, 6 runs (104 atoms): 2,905 to 3,006 s each on 4 vCPUs (AMD EPYC).", "r²SCAN relaxation of the glass in our DFT code, 6 runs (104 atoms): 149 to 583 s each on 16 vCPUs (AMD EPYC, Intel Xeon).", "levels of the glass in our DFT code, once with HSE06 and twice with dielectric-dependent PBE0, 6 runs (104 atoms): 224 to 432 s each on 16 vCPUs (AMD EPYC, Intel Xeon).", "melt and quench of the insulator on the channel with PET-MAD, 10 runs (269 atoms): 813 to 1,860 s each on 16 vCPUs (AMD EPYC).", "r²SCAN relaxation of the stack in our DFT code, 10 runs (269 atoms): 345 to 575 s each on 16 vCPUs (AMD EPYC, Intel Xeon)."]}